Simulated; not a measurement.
{"formula": "Zr2CrIr2CuAl2", "space_group": "P-4m2", "property": "optical response and colour of a metal", "method": {"name": "r²SCAN", "program": "dft", "known_error": "In our tests on 21 metals, its reflectance near 633 nm missed the measured one by 4 percentage points in the median, but by 19 to 28 in copper, TiN and AuAl₂, and in an earlier test by 38 in VN."}, "notes": ["The spectrum is that of independent particles, without local fields or spin–orbit coupling. The free electrons' damping isn't calculated, but taken as 0.1 eV. The transitions between bands are smeared by 0.1 eV, and their lifetimes, which would smooth peaks and dips, are left out.", "A reflectance is a flat surface's at normal incidence, and the colour is that of its mirror reflection in daylight. They and ε are means over polarisations. The film is free-standing and has that mean ε, and the sunlight is AM1.5G. The sphere is far smaller than the wavelength, and a value for a range is a mean over photon energy. The dip is the lowest clear local minimum from 390 to 750 nm, and its place is only rough.", "These are the figures of the magnetic order that is given, and can change much with that order. The plasma energy and colour can be far off if the moments are false.", "The lowest plasmon is taken as the first energy at which ε₁ rises through zero with an ε₂ under 2, or under 5 if that zero is sharp. The strongest peak of energy loss can lie far higher. Over 8 eV ε₁ often grazes zero, so the plasmon can be many eV wide, and another zero could have counted. Its energy hasn't been tested against measurement.", "The remaining notes are on the crystal's structure and ground state.", "r²SCAN puts the magnetic metals Cr, Fe and Co too low in energy beside many of their compounds, so one that has been made can seem unstable, most of all where that element is among its competing phases.", "r²SCAN can give a metal moments that are too large, or that the real one lacks, and can choose the wrong order."], "structure": {"cell": {"a": 4.38, "c": 6.564}, "sites": [["Zr", "2g", 0, 0.5, 0.2555], ["Cr", "1a", 0, 0, 0], ["Ir", "1b", 0.5, 0.5, 0], ["Ir", "1d", 0, 0, 0.5], ["Cu", "1c", 0.5, 0.5, 0.5], ["Al", "2g", 0, 0.5, 0.7421]], "relaxed_in": "r²SCAN", "starting_structure": "a calculated one from the Open Quantum Materials Database"}, "values": {"unscreened_plasma_energy_of_free_electrons_eV": 2.78, "least_unscreened_plasma_energy_over_polarisations_eV": 2.11, "polarisation_of_plasmon_and_onset": "along c", "lowest_plasmon_eV": 17.91, "interband_onset_eV": null, "reflectance_percent": {"450 nm": 45, "550 nm": 47, "633 nm": 48, "650 nm": 48}, "permittivity_at_633_nm": {"ε1": 11, "ε2": 19}, "dip_in_reflectance": {"wavelength_nm": 460, "reflectance_percent": 45}, "interband_ε2": {"0.5 eV": 14, "0.75 eV": 13, "1 eV": 15, "1.25 eV": 19, "1.5 eV": 22, "2 eV": 19, "3 eV": 17, "5 eV": 13}, "colour_CIELAB": {"L*": 74, "a*": 0, "b*": 2, "C*": 2}, "sunlight_absorbed_by_an_opaque_piece_percent": 52, "daylight_through_a_10_nm_film_percent": 24, "width_of_hyperbolic_range_eV": 0.0, "absorption_of_a_small_sphere_in_water_um2_per_um3": {"400 to 700 nm": 9.9, "700 to 1350 nm": 3.6}, "mean_interband_ε2_from_800_to_2500_nm": 16}, "ground_state": {"method": "r²SCAN", "program": "dft", "energy_above_hull_meV_per_atom": 72, "magnetic_order": "ferromagnetic"}, "notes_on_the_results": {"notes": ["The free electrons' plasma energy is 2.78 eV (2.1 across c and 3.8 along c). The plasmon is given for light polarised along c, where the crystal conducts best. That polarisation's ε₁ first rises through zero at 0.75 eV, but with an ε₂ of 16 that is too damped to count as a plasmon. The lowest zero that is sharp, or has little loss, is the plasmon at 17.91 eV.", "Up to 8 eV, the mean ε₂ of the transitions between bands has local peaks of 22 at 1.6 eV and 18 at 3.7 eV. For light polarised along c, the ε₂ of the transitions between bands is already over 1 at 0.3 eV, the lowest energy that is looked at, so no onset is given. A clear window, in which it stays under 1 just above the plasmon, is looked for only where the plasmon lies under 5 eV.", "At 633 nm, depending on the polarisation, it reflects 49% across c and 46% along c, a contrast of 3 points.", "The absorption of a small sphere of it in water has no strong, clear peak between 0.5 and 5 eV, but rises to 39 μm² per μm³ by 5 eV. The sphere's plasmon needs ε₁ near −3.5 and a small ε₂.", "From 0.39 eV to 0.75 eV, ε₁ is negative for one polarisation and positive for another, and that is the widest of several such stretches. But to count as hyperbolic it has to be larger in size than ε₂ in both, and no such range is 0.05 eV wide. Within that stretch it comes nearest at 0.56 eV, where ε is 14 + 15i across c and −21 + 22i along c."]}, "run_times": {"this_property": ["r²SCAN single point with independent-particle optics (8 atoms, 640 k-points, 320-point k-mesh for the optics, 116 bands, k·p interpolation between the k-points, spin-polarised): 4.6 min on 4 vCPUs (Intel Xeon)."]}}